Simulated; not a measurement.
{"formula": "YCu6Au6", "space_group": "Immm", "property": "electric field gradients and quadrupole couplings", "method": {"name": "r²SCAN", "program": "dft", "known_error": "These runs use's own PAW data, which differ from the ground state's."}, "notes": ["The gradients are for atoms at rest. Vzz is the tensor's principal value of largest size. A coupling is the size of eQVzz/h, for the isotope's tabulated quadrupole moment Q (Stone, IAEA, INDC(NDS)-0833, 2021). A site's number counts its element's sites in the structure's order.", "Spin–orbit coupling is left out, which can move the gradients at and beside Au. In our tests it moved some heavy elements' by next to nothing, and Bi's in Bi₂Se₃ by over half.", "At Y, Cu1 and Cu2, a coarser mesh of k-points may change the gradient by up to a quarter, or by 0.04 × 10²¹ V/m² where it is small."], "values": {"sites": {"Y": {"Vzz_1e21_V_per_m2": 1.68, "asymmetry": 0.04}, "Cu1": {"Vzz_1e21_V_per_m2": -1.48, "asymmetry": 0.09, "isotope": "63Cu", "quadrupole_coupling_size_MHz": 7.88, "highest_NQR_line_MHz": 3.95}, "Cu2": {"Vzz_1e21_V_per_m2": 2.05, "asymmetry": 0.73, "isotope": "63Cu", "quadrupole_coupling_size_MHz": 10.9, "highest_NQR_line_MHz": 5.91}, "Au1": {"Vzz_1e21_V_per_m2": -13.0, "asymmetry": 0.72, "Vzz_axis": "along c", "isotope": "197Au", "quadrupole_coupling_size_MHz": 172, "highest_NQR_line_MHz": 93.2}, "Au2": {"Vzz_1e21_V_per_m2": -19.1, "asymmetry": 0.12, "Vzz_axis": "along c", "isotope": "197Au", "quadrupole_coupling_size_MHz": 253, "highest_NQR_line_MHz": 127}, "Au3": {"Vzz_1e21_V_per_m2": 17.4, "asymmetry": 0.05, "Vzz_axis": "along c (along its bonds to Au and Y)", "isotope": "197Au", "quadrupole_coupling_size_MHz": 230, "highest_NQR_line_MHz": 115}}}, "structure": {"cell": {"a": 5.11, "b": 8.898, "c": 8.906}, "sites": [["Y", "2a", 0, 0, 0], ["Cu", "4j", 0.5, 0, 0.2382], ["Cu", "8k", 0.25, 0.25, 0.25], ["Au", "4g", 0, 0.3413, 0], ["Au", "4h", 0, 0.3156, 0.5], ["Au", "4i", 0, 0, 0.335]], "relaxed_in": "r²SCAN", "starting_structure": "a calculated one from the Alexandria database"}, "ground_state": {"method": "r²SCAN", "program": "dft", "energy_above_hull_meV_per_atom": 0, "magnetic_order": "none"}, "notes_on_the_results": {"notes": ["By Löwdin's projections in the DFT code, Au1's d orbitals hold 9.75 electrons, and dxy + dx²−y² − (dxz + dyz)/2 − dz² is +0.01, with z along the axis of Vzz; Au2's d orbitals hold 9.71 electrons, and dxy + dx²−y² − (dxz + dyz)/2 − dz² is +0.01, with z along the axis of Vzz; Au3's d orbitals hold 9.75 electrons, and dxy + dx²−y² − (dxz + dyz)/2 − dz² is +0.02, with z along the axis of Vzz. These counts move charge from anions to cations, so they compare only between sites with like neighbours, and to about 0.03 electron. A positive imbalance makes Vzz more positive, but uneven p orbitals, which aren't counted, often outweigh it.", "The gradient at Au1, Au2 and Au3 is less sure than the known error says. Those of linear gold(I) were 11 to 38% too small, and those of square-planar gold(III) up to 1.9 mm/s off, most of all where the measured one is near zero."]}, "run_times": {"this_property": ["r²SCAN single point with electric field gradients (13 atoms, 1,029 k-points): 2.4 min on 4 vCPUs (Intel Xeon).", "r²SCAN single point with electric field gradients on a coarser k-mesh as a check (13 atoms, 500 k-points): 1.7 min on 4 vCPUs (Intel Xeon).", "r²SCAN single point (13 atoms, 500 k-points): 20 s on 16 vCPUs (AMD EPYC).", "Together these used 22 vCPU-minutes."]}}